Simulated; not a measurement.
{"formula": "LiN3", "space_group": "C2/m", "property": "pair of antisites", "of": {"defect": "Li and N on each other's sites", "ends_as": "another defect, in which an exchanged atom lies far from the site that it was given", "charge": 0}, "method": {"name": "r²SCAN supercell, relaxed in a fixed cell", "program": "dft", "known_error": "It wasn't checked against measurement; in our tests larger cells changed it by up to 0.52 eV, and may change it by more where the two atoms aren't neighbours or leave their sites."}, "notes": ["Two nearby atoms of unlike elements, from among Li and N, were exchanged in a supercell of 96 atoms that repeats every 10.6 Å, and all atoms were relaxed in the fixed cell.", "Only the neutral defect was calculated, though in a crystal with a gap a charged one may cost less.", "An element's sites are numbered in the order in which the structure lists them.", "The remaining notes are on the crystal's structure and ground state.", "r²SCAN makes azides too stable beside N₂. So an azide can seem stable though the real one would release energy by giving off N₂.", "The gap in r²SCAN is typically 20 to 30% too narrow, by our tests."], "values": {"energy_to_exchange_two_nearby_atoms_eV": 2.82}, "structure": {"cell": {"a": 5.541, "b": 3.296, "c": 4.849, "beta": 105.03}, "sites": [["Li", "2a", 0, 0, 0], ["N", "2d", 0, 0.5, 0.5], ["N", "4i", 0.3849, 0, 0.2605]], "relaxed_in": "r²SCAN", "starting_structure": "a calculated one from the Materials Project"}, "ground_state": {"method": "r²SCAN", "program": "dft", "energy_above_hull_meV_per_atom": 52, "magnetic_order": "none"}, "notes_on_the_results": {"notes": ["The cheapest pair that stays exchanged is Li–N2 (3.95 Å), whose exchange takes 2.82 eV.", "The exchanged Li ends 1.8 Å from the site that it was given, so the energy is that of what the swap turns into, and not of a plain pair of antisites. The distances that shorten by 0.4 Å or more, to under 3.6 Å, are 1 N–N from 2.18 to 1.11 Å, 1 Li–N from 2.93 to 1.88 Å, 2 Li–Li from 3.26 to 2.56 Å, 2 Li–N from 3.09 to 2.05 Å, 1 Li–N from 3.95 to 2.09 Å, 1 Li–Li from 3.93 to 3.23 Å and 31 more, which may include new bonds. In all, 2 Li and 4 N move by 0.7 to 2.0 Å.", "The crystal's gap in r²SCAN is 4.14 eV, and the swap leaves 2.0 electrons in it, about 3.1 eV above the valence band, and 2.0 empty states in it, about 3.8 eV above the valence band.", "A learned potential (PET-OMat) finds the crystal itself ready to distort, which may be its own error, so DFT started from the undistorted crystal. Other minima weren't looked for, and one may be lower. Also relaxed: Li–N1 (2.93 Å), 1.55 eV higher; Li–N1 (3.17 Å), 1.81 eV higher; Li–N2 (3.85 Å), 3.06 eV higher. Li–N2 (2.27 Å), Li–N2 (2.18 Å), Li–N2 (4.26 Å) and Li–N2 (3.93 Å) don't count, since on relaxing one of the two atoms goes back to its own site, or to another site of its element, or a like atom takes the site that it left. But the exchange of Li–N2 (4.26 Å) then leaves another defect, with an atom of Li 2.0 Å from the nearest Li site. That takes only about 1.7 eV, on the relaxation's k-points and with no further check, so the crystal may disorder more easily than its swap suggests. The relaxation kept any symmetry that the pair has, which may be all that stops its atoms from going back."]}, "run_times": {"this_property": ["The learned potential PET-OMat, relaxations of a supercell with an antisite pair, 2 runs (96 atoms, 4 defect positions): 3.3 to 3.8 min each on 16 vCPUs (AMD EPYC).", "r²SCAN relaxation in a fixed cell, 11 runs (96 atoms, 9 k-points): from 29 s (7 steps) to 2.3 min (spin-polarised, 15 steps) on 16 vCPUs (AMD EPYC), summing to 14 min.", "r²SCAN single point, 20 runs (96 atoms): from 18 s to 73 s (both of those: 9 k-points, spin-polarised) on 16 vCPUs (AMD EPYC), summing to 12 min.", "r²SCAN single point, 2 runs (4 atoms): 4 s (216 k-points) and 5 s (432 k-points) on 4 vCPUs (AMD EPYC).", "Together these used 8.8 vCPU-hours.", "Its runs, timed or not, include those on the perfect crystal."]}}